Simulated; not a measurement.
{"formula": "Mg4P6N12S", "space_group": "I-43m", "property": "point defect", "of": {"defect": "interstitial H"}, "method": {"name": "HSE06 supercell at one k-point, with the atoms held where r²SCAN left them after a search in PBEsol, and corrected for its size", "program": "VASP 6.6.1, with our DFT code for the band gap and the permittivities, and pydefect 0.10.1 for the correction", "known_error": "Hydrogen's levels were 0.09 eV from measured ones on average in eight semiconductors, though in wide gaps it came out deep where a shallow state is also seen."}, "notes": ["Charges from +1 to −1 were calculated, in a supercell of 92 atoms whose images lie 11.7 Å apart. There, at one mean-value k-point, away from Γ, VASP relaxed eleven defect structures with PBEsol, and then, with r²SCAN, the best at each charge that the defect held. A relaxation stops, often at its first step in the second functional, once it is predicted to gain under 4 meV more in the first or 8 meV in the second, and that gain is counted. One that runs out of steps may have up to 50 meV left. The size correction (after Kumagai and Oba) uses a static permittivity of 7.4.", "Only its likeliest places were calculated, so a lower one may have been missed. Only the nearest neighbours are listed, so longer bonds may be left out.", "The remaining notes are on the crystal's structure and ground state.", "The gap in r²SCAN is typically 20 to 30% too narrow, by our tests."], "caution": "Some of these results are doubtful; see the notes after them.", "structure": {"cell": {"a": 8.285}, "sites": [["Mg", "8c", 0.1713, 0.1713, 0.1713], ["P", "12d", 0.25, 0.5, 0], ["N", "24g", 0.1428, 0.1428, 0.4173], ["S", "2a", 0, 0, 0]], "relaxed_in": "r²SCAN", "starting_structure": "a measured one from the Crystallography Open Database"}, "values": {"host_band_gap_eV": 6.35, "stable_charges": [1, -1], "transition_levels": [{"charges": "+1/-1", "above_valence_band_eV": 3.96, "below_conduction_band_eV": 2.39}]}, "ground_state": {"method": "r²SCAN", "program": "our DFT code", "energy_above_hull_meV_per_atom": 0, "magnetic_order": "none"}, "notes_on_the_results": {"notes": ["VASP then ran HSE06 on three of the defect's structures and on the perfect cell, with the atoms held. Those are the states that were stable in r²SCAN or might become so, and the hybrid hasn't tested any other charge. The valence-band top is the perfect cell's highest level, moved by r²SCAN's step from its k-point to the true top, and the gap of 6.4 eV is HSE06's by our DFT code.", "As the Fermi level rises through the gap, the defect's charge goes from +1 to −1. (+1/−1) lies 3.96 eV above the valence-band top and 2.39 eV below the conduction-band bottom. It takes more than one electron at once (negative U), and there the charge 0 lies 0.45 eV higher.", "Counting from the valence-band top, the study from r²SCAN's energies, in the same gap, has (+1/−1) at 3.95 eV.", "At a charge of +1, it has 1 N at 1.06 Å. At a charge of −1, it has 1 P at 1.50 Å.", "HSE06 often makes so wide a gap too narrow, by a few tenths of an eV or, in the widest, by over 2 eV, so levels may lie further from one edge or both than is given, and one just inside the true gap may be missed."]}, "run_times": {"this_property": ["Our DFT code, r²SCAN single point (23 atoms, 32 k-points): 11 s on 4 vCPUs (AMD EPYC).", "Our DFT code, HSE06 single point with band energies (23 atoms, 3×3×3 k-mesh, bands at 2 k-points): 33 s on 16 vCPUs (AMD EPYC).", "Our DFT code, r²SCAN single point with band energies (23 atoms, 4×4×4 k-mesh, bands at 4 k-points): 13 s on 4 vCPUs (AMD EPYC).", "Our DFT code, r²SCAN DFPT Γ-point phonons, permittivity and Born charges with their ground state (23 atoms, 32 k-points, further k-points of its own for the field's response): 92 s on 16 vCPUs (Intel Xeon).", "pydefect, finite-size charge corrections, 13 runs: 2 to 3 s each on 4 vCPUs, summing to 27 s.", "Its runs, timed or not, include those on the perfect crystal, and the semilocal search for the defect's structures."]}}